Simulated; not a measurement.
{"formula": "InSb(P2O7)2", "space_group": "Pna2_1", "property": "surface energy and band edges", "of": {"face": "(0 1 0)", "termination": "O, with O at 0.48 Å and PO at 1.49 Å beneath it as cut"}, "method": {"name": "r²SCAN on a slab, with HSE06 for the band edges that are marked so", "program": "dft", "known_error": "In our tests on ten faces, ionisation energies were on average 0.4 eV off in HSE06 and 0.8 in r²SCAN, and up to 1.1 and 1.7 too low (MgO), and seven faces' affinities 0.3 and 0.4 eV off on average, and up to 0.9 and 1.2; the surface energy is untested."}, "notes": ["The band edges are the crystal's own, and leave out the face's states in the gap.", "The cut isn't flat, but goes round some atoms.", "The cut breaks 3.1 In–O (2.15 Å) and 3.1 Sb–O (1.96 Å) bonds per nm², for the two new faces together.", "The slab is bare and stoichiometric. A learned potential (PET-OMat) chose its cut and starting positions, from which r²SCAN relaxed it, with its middle held. A reconstruction may have been missed.", "The values leave out spin–orbit coupling.", "The remaining notes are on the crystal's structure and ground state.", "The gap in r²SCAN is typically 20 to 30% too narrow, by our tests."], "caution": "Some of these results are doubtful; see the notes after them.", "values": {"surface_energy_J_per_m2": 0.97, "ionisation_energy_eV": 10.25, "electron_affinity_eV": 6.1, "ionisation_energy_hse06_eV": 11.17, "electron_affinity_hse06_eV": 5.85, "gap_at_face_eV": 1.88, "filled_surface_states_above_valence_top_eV": 1.46, "empty_surface_states_below_conduction_bottom_eV": 0.81, "tensile_surface_stress_averaged_over_directions_N_per_m": 1.2, "outer_atoms_move_out_from_slab_middle_A": {"O": 0.12}}, "structure": {"cell": {"a": 7.955, "b": 16.154, "c": 7.999}, "sites": [["In", "4a", 0.0167, 0.1261, -0.0008], ["Sb", "4a", 0.0191, 0.3773, 0.5012], ["P", "4a", 0.0885, 0.5672, 0.6245], ["P", "4a", 0.0962, 0.8136, 0.897], ["P", "4a", 0.1064, 0.3294, 0.8858], ["P", "4a", 0.1252, 0.0753, 0.5965], ["O", "4a", 0.0053, 0.3216, 0.7183], ["O", "4a", 0.0206, 0.4101, 0.9675], ["O", "4a", 0.0194, 0.0042, 0.5418], ["O", "4a", 0.0346, 0.4244, 0.2741], ["O", "4a", 0.0547, 0.1586, 0.5108], ["O", "4a", 0.068, 0.2559, 0.9926], ["O", "4a", 0.0742, 0.7194, 0.8857], ["O", "4a", 0.1006, 0.855, 0.7317], ["O", "4a", 0.1279, 0.4746, 0.5991], ["O", "4a", 0.1428, 0.094, 0.7788], ["O", "4a", 0.1972, 0.567, 0.0174], ["O", "4a", 0.2126, 0.8519, 0.3611], ["O", "4a", 0.2433, 0.3297, 0.496], ["O", "4a", 0.2461, 0.6163, 0.637]], "relaxed_in": "r²SCAN", "starting_structure": "a calculated one from the Materials Project", "slab": {"atoms": 160, "thickness_A": 32.3, "surface_cell": {"a": 7.95, "b": 8.0, "gamma": 90.0}}}, "ground_state": {"method": "r²SCAN", "program": "dft", "energy_above_hull_meV_per_atom": 0, "magnetic_order": "none"}, "notes_on_the_results": {"notes": ["Another cut of this face, which the learned potential puts about as low or lower, wasn't calculated to the end or failed a check."]}, "run_times": {"this_property": ["The learned potential PET-OMat, first guess at the structure, which DFT may not use (80 atoms): 22 s on 4 vCPUs (AMD EPYC).", "The learned potential PET-OMat, screening and relaxations of candidate slabs, 6 runs: from 9 s (at most 128 atoms) to 18 min (at most 200 atoms, 8 faces) on 16 vCPUs, summing to 36 min.", "r²SCAN relaxation in a fixed cell, 2 runs (80 atoms, 9 k-points, cell with vacuum): 6 s (9 steps) and 9 s (15 steps) on one H100 GPU.", "r²SCAN relaxation in a fixed cell, 5 runs (cell with vacuum): from 1.8 min (160 atoms, 3 k-points, 7 steps) to 14 min (240 atoms, 6 k-points, 15 steps) on 16 vCPUs (Intel Xeon), summing to 31 min.", "r²SCAN single point, 16 runs: from 13 s (80 atoms, 18 k-points) to 15 min (240 atoms, 28 k-points, cell with vacuum) on 16 vCPUs, summing to 48 min.", "r²SCAN single point (80 atoms, 40 k-points): 5 s on one H100 GPU.", "r²SCAN single point with band energies, 4 runs: from 16 s (80 atoms, 8 k-points, bands at 1 k-point) to 20 min (240 atoms, 8 k-points, bands at 17 k-points, cell with vacuum) on 16 vCPUs, summing to 44 min.", "HSE06 single point (80 atoms, 9 k-points): 50 s on 32 vCPUs (AMD EPYC).", "HSE06 single point, 3 runs (cell with vacuum): from 2.0 min (80 atoms, 4 k-points) to 11 min (160 atoms, 3 k-points) on 16 vCPUs (Intel Xeon), summing to 21 min.", "Together these used 48 vCPU-hours and 20 s of an H100.", "These runs were for 4 cuts of its faces together."]}}